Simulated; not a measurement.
{"formula": "Ga5As3Se3", "space_group": "Pmm2", "property": "point defect", "of": {"defect": "interstitial Se"}, "method": {"name": "r²SCAN+rVV10 supercell at one k-point, searched from several starting structures in PBEsol, corrected for its size, and set against HSE06's band edges", "program": "VASP 6.6.1, with our DFT code for the band edges and the permittivity, and pydefect 0.10.1 for the correction"}, "notes": ["Charges from 0 to −2 were calculated, in a supercell of 55 atoms whose images lie 9.7 Å apart. There, at one mean-value k-point, away from Γ, VASP relaxed nine defect structures with PBEsol, and then, with r²SCAN+rVV10, the best at each charge that the defect held. A relaxation stops, often at its first step in the second functional, once it is predicted to gain under 4 meV more in the first or 8 meV in the second, and that gain is counted. One that runs out of steps may have up to 50 meV left. The size correction (after Kumagai and Oba) uses a static permittivity of 11.1 to 12.8 by axis."], "caution": "Some of these results are doubtful; see the notes after them.", "structure": {"cell": {"a": 3.932, "b": 11.768, "c": 5.62}, "sites": [["Ga", "1a", 0, 0, 0], ["Ga", "2g", 0, 0.3419, 0.0079], ["Ga", "2h", 0.5, 0.1695, 0.5033], ["As", "1c", 0.5, 0, 0.2541], ["As", "2g", 0, 0.1718, 0.7573], ["Se", "1b", 0, 0.5, 0.7553], ["Se", "2h", 0.5, 0.3454, 0.2768]], "relaxed_in": "r²SCAN+rVV10", "starting_structure": "a calculated one, made by putting other elements into a structure from the Materials Project or the Crystallography Open Database and relaxing it with the learned potential PET-OMat"}, "values": {"host_band_gap_eV": 1.47, "stable_charges": [0], "further_charges_may_be_stable": true, "transition_levels": [], "formation_energy_with_fermi_level_at_valence_band_top_eV": {"0": 1.86, "-1": 4.04, "-2": 5.11}, "formation_energy_with_fermi_level_in_mid_gap_eV": 1.86, "growth_for_these_energies": {"favours_the_defect": "most", "chemical_potentials_from_elements_at_0_K_eV": {"Se": -0.57}, "in_equilibrium_with": ["the phases into which the crystal would decompose, in its place", "elemental As", "solid GaAs from the Materials Project", "solid Ga₂Se₃ from the Materials Project"]}, "opposite_growth": {"chemical_potentials_from_elements_at_0_K_eV": {"Se": -0.77}, "in_equilibrium_with": ["the phases into which the crystal would decompose, in its place", "solid Ga₂Se₃ from the Materials Project", "solid GaSe from the Materials Project"], "adds_to_formation_energy_eV": 0.2}}, "ground_state": {"method": "r²SCAN+rVV10", "program": "our DFT code", "energy_above_hull_meV_per_atom": 7, "magnetic_order": "none"}, "notes_on_the_results": {"notes": ["Aligned by the mean electrostatic potential, HSE06's valence-band top lies 0.28 eV below r²SCAN+rVV10's, and its conduction-band bottom 0.26 eV above r²SCAN+rVV10's, whose gap is 0.93 eV with the supercell's settings. Unless it is said below, a deep level stays put while those edges move, so its depth changes by that edge's shift.", "The defect is neutral at every Fermi level, with no level in the gap. No negative state was found to be stable in the gap (though the crossing (0/−2) lies only 0.15 eV inside the conduction band).", "At a charge of 0, it has 2 Ga at 2.52 Å and 2 Se at 2.61 to 2.95 Å, and one Se atom has moved 1.3 Å away from it.", "At a charge of −2 it or the atoms near it can rearrange, but the best such structure that was found misses being stable by 0.31 eV where it comes nearest: it has 2 Ga at 2.37 to 2.47 Å, and one Se atom has moved 1.5 Å away from it.", "These energies put the crystal 7 meV per atom above its competing phases of other formulas, which is within the functional's error, so it is taken as level with them, which narrows the chemical potentials' range or fixes them. From its element at 0 K, whatever else that would form, it costs 0.57 eV less.", "No run was made at a positive charge, since the search stops where PBEsol shows no level of the defect's own for more holes, so such a state isn't ruled out.", "At a charge of −1, where it isn't stable, the last carriers may be the band's own, which only so small a cell holds near the defect. Only its likeliest places were calculated, so a lower one may have been missed. Only the nearest neighbours are listed, so longer bonds may be left out.", "The remaining notes are on the crystal's structure and ground state.", "At its size, the gap in r²SCAN+rVV10 is typically 20 to 40% too narrow, by our tests, and can be under half the real one."], "on_the_method": {"known_error": "This sort of defect wasn't checked systematically, but donors' levels deeper than 0.1 eV were 0.4 eV from measured ones on average, and anion vacancies' 0.6 eV; formation energies were 0.5 eV off for Schottky and Frenkel pairs, nearly all in halides, and a like calculation of neutral oxygen vacancies was 0.8 eV off."}}, "run_times": {"this_property": ["Our DFT code, r²SCAN single point, 2 runs (11 atoms): 19 s (32 k-points) and 36 s (140 k-points) on 4 vCPUs (AMD EPYC).", "Our DFT code, r²SCAN single point with band energies (11 atoms, 100 k-points, bands at 118 k-points): 21 s on 16 vCPUs (AMD EPYC).", "Our DFT code, r²SCAN single point with band energies (11 atoms, 100 k-points, bands at 26 k-points): 25 s on 4 vCPUs (AMD EPYC).", "Our DFT code, HSE06 single point with band energies (11 atoms, 64 k-points, bands at 1 k-point): 3.2 min on 16 vCPUs (Intel Xeon).", "Our DFT code, r²SCAN single point with band energies (11 atoms, 72 k-points, bands at 4 k-points): 24 s on 4 vCPUs (Intel Xeon).", "Our DFT code, r²SCAN DFPT Γ-point phonons, permittivity and Born charges with their ground state (11 atoms, 100 k-points, further k-points of its own for the field's response): 3.0 min on 16 vCPUs (Intel Xeon).", "pydefect, finite-size charge corrections, 6 runs: 2 to 3 s each on 4 vCPUs, summing to 14 s.", "Its runs, timed or not, include those on the perfect crystal, and any on an element, but not those behind its hull of competing phases."]}}